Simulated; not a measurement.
{"formula": "K2PaSb2Se6", "space_group": "C2/m", "property": "band gap", "method": {"name": "HSE06, without phonons or spin–orbit coupling", "program": "dft", "known_error": "We have no test on such magnets, and in our tests on four magnetic dioxides of actinides HSE06 missed the measured gap by 0.3 eV on average."}, "notes": ["Whether the gap is direct is judged in the zone of the magnetic cell, which is twice as large as the crystal's primitive cell and folds its bands.", "Spin–orbit coupling, which is left out, splits a partly filled f shell, and may change this gap markedly.", "The remaining notes are on the crystal's structure and ground state.", "Few compounds of Pa have been made, so a missing competing phase is likelier than usual.", "A partly filled 5f shell has several states in r²SCAN, and a calculation can end in one that is up to 0.1 eV per atom above the lowest, with another gap and another ranking of the magnetic orders.", "r²SCAN puts the filled 5f levels of protactinium too high and the empty ones too low, so the real gap may be much wider than r²SCAN's.", "r²SCAN+rVV10 can choose the wrong magnetic order, or give one to a crystal that really has none."], "caution": "The crystal's structure or ground state is in some doubt; see the notes after the results.", "values": {"band_gap_eV": 2.1, "gap_type": "direct", "least_direct_gap_eV": 2.1, "band_gap_with_spin_orbit_eV": null}, "structure": {"cell": {"a": 7.212, "b": 12.533, "c": 8.072, "beta": 107.9}, "sites": [["K", "4g", 0, 0.1678, 0], ["Pa", "2c", 0, 0, 0.5], ["Sb", "4h", 0, 0.3313, 0.5], ["Se", "4i", 0.2606, 0, 0.2944], ["Se", "8j", 0.2362, 0.1667, 0.7057]], "relaxed_in": "r²SCAN+rVV10", "starting_structure": "a calculated one from the Alexandria database"}, "ground_state": {"method": "r²SCAN+rVV10", "program": "dft", "energy_above_hull_meV_per_atom": 39, "band_gap_eV": 0.78, "band_gap_with_spin_orbit_eV": 0.55, "magnetic_order": "antiferromagnetic"}, "notes_on_the_results": {"notes": ["HSE06 with spin–orbit coupling isn't set up here for magnets. The change that the coupling makes in r²SCAN+rVV10 would leave a gap of 1.88 eV, but what it does to this partly filled shell there needn't hold in HSE06.", "The remaining notes are on the crystal's structure and ground state.", "The ground state's moments on protactinium are the spins alone, without the orbital moments that spin–orbit coupling brings. The real moments on protactinium, and their order, may be quite different, or they may vanish.", "The ground state's band edges weren't searched for again with spin–orbit coupling, so its gap with that may be too wide."]}, "run_times": {"this_property": ["HSE06 single point with band energies, 2 runs (22 atoms, 18 k-points, bands at 7 k-points, spin-polarised): 27 to 43 min each on 32 vCPUs (Intel Xeon).", "PBEsol+U single point, 2 runs (22 atoms, 4 k-points, spin-polarised): 45 s to 3.4 min each on 4 vCPUs (Intel Xeon).", "PBEsol+U single point (22 atoms, 4 k-points, spin-polarised): 2.1 min on 16 vCPUs (Intel Xeon).", "PBEsol+U search for the lowest filling of the orbitals (22 atoms, 4 k-points, spin-polarised, light settings): 8.4 min on 4 vCPUs (Intel Xeon).", "Together these used 39 vCPU-hours."]}}